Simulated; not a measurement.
{"formula": "Sr4Ta2O9", "space_group": "P-3c1", "property": "refractive index and optical absorption", "method": {"name": "r²SCAN by independent particles, moved to HSE06's gap, without excitons, local fields, phonons or spin–orbit coupling", "program": "dft", "known_error": "In our tests on 54 crystals with direct gaps over 1.2 eV, it missed the refractive index measured below the gap by 3% on average, while Abbe numbers were about a quarter too high, and absorption near the edge was often only half the measured."}, "notes": ["The onsets share the error of HSE06's gap. In our tests on 35 oxides of early transition metals to which it gave over 4 eV, HSE06's gap was always wider than the measured one, mostly an edge of absorption, by 1.0 eV on average.", "The remaining notes are on the crystal's structure and ground state.", "In a wide-gap oxide of Ti, V, Nb, Ta, Mo or W, the gap in r²SCAN is typically 0 to 15% below the measured edge of absorption, by our tests."], "structure": {"cell": {"a": 5.905, "c": 15.168}, "sites": [["Sr", "4d", "1/3", "2/3", 0.0286], ["Sr", "4d", "1/3", "2/3", 0.3008], ["Ta", "4c", 0, 0, 0.1487], ["O", "6f", 0.2478, 0, 0.25], ["O", "12g", 0.0437, 0.3103, 0.9079]], "relaxed_in": "r²SCAN", "starting_structure": "a calculated one from the Materials Project"}, "values": {"refractive_index_at_long_wavelengths": 1.88, "electronic_permittivity": 3.54, "refractive_index_at_589_nm": 1.91, "refractive_index_at_589_nm_by_polarisation": {"across c": 1.93, "along c": 1.87}, "birefringence_at_long_wavelengths": 0.052, "birefringence_at_589_nm": 0.055, "abbe_number": 42, "onset_of_direct_absorption_at_1_per_μm_eV": 6.05, "onset_above_band_gap_eV": 0.27, "onset_of_direct_absorption_at_10_per_μm_eV": 6.28, "direct_absorption_at_589_nm_per_μm": 0, "efficiency_of_an_ideal_solar_cell_0.5_μm_thick_by_direct_absorption_percent": 0.0}, "ground_state": {"method": "r²SCAN", "program": "dft", "energy_above_hull_meV_per_atom": 42, "magnetic_order": "none"}, "notes_on_the_results": {"notes": ["Every transition is moved up by 1.07 eV, which makes the least direct gap 5.78 eV, as in HSE06. That is also its band gap.", "The transition across r²SCAN's least direct gap, at Γ, is forbidden or nearly so: its Kane energy 2|p|²/m is under 0.01 eV. The first transition at that point whose mean Kane energy is 1 eV or more lies 0.37 eV higher.", "The polarisations' onsets lie close together: their spread, from where one reaches 1 per μm to where all do, is 0.01 eV.", "Up to 13 eV, the mean ε₂, smoothed by 0.1 eV, has peaks of 6.2 at 7.2 eV, 4.4 at 8.0 eV, 4.2 at 9.2 eV and 3.6 at 12.3 eV.", "The remaining notes are on the crystal's structure and ground state.", "The crystal lies 42 meV per atom above another structure of this formula, one from Alexandria in space group P2_1/c."]}, "run_times": {"this_property": ["HSE06 single point with band energies (30 atoms, 36 k-points, bands at 4 k-points): 73 s on 16 vCPUs (AMD EPYC).", "r²SCAN single point with independent-particle optics (30 atoms, 50 k-points, 275 bands, k·p interpolation between the k-points): 2.0 min on 4 vCPUs (AMD EPYC).", "r²SCAN single point with independent-particle optics (30 atoms, 50 k-points, 1 k-point for the optics, 119 empty bands): 38 s on 4 vCPUs (AMD EPYC).", "Together these used 30 vCPU-minutes."]}}